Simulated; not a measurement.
{"formula": "Li2TiGeO5", "space_group": "P4/nmm", "property": "orbital make-up of the electronic states", "method": {"name": "r²SCAN, with Löwdin's projections of the states", "program": "our DFT code", "known_error": "In our tests on 61 crystals, our DFT code and VASP agreed within 0.05 eV on a centre and 1 point on a share nine times in ten, but another choice of orbitals often changes a share by 10 to 60% of itself, and typically moves a centre by 0.1 eV, or by 0.3 for an early metal's d and 0.7 for a metal's p."}, "notes": ["Our DFT code projects the states on free atoms' orbitals, made orthogonal by Löwdin's method, and our own script averages over energy, so counts and shares are approximate.", "A shell's centre is the mean energy of the middle 80% of its filled states, over all its element's atoms, and its marks are the means around their 10% and 90% points. Its count includes its share of the bonds, so a formally empty shell has one too.", "What a shell has below the lowest energy that is counted, as in the 2s bands of N, O and F, is left out, so its count can be short.", "Energies are from the valence-band top, and states are counted down to −12 eV, or −17 for Ge 4s. A shell may have gaps between its marks, so its centre is a mean and needn't be a level. Weight in a distant band can pull a mark far out, and the centre too.", "The shares of the highest filled and the lowest empty state are means over any states that are degenerate with them. Those within 0.3 eV can differ, since a flatter band nearby can outweigh that state.", "The rest of the states lies in shells that aren't named, such as most elements' outer s, or in no orbital, as between the atoms. Most metals' empty p shells aren't projected on, so their neighbours' counts and shares take in part of that weight.", "The remaining notes are on the crystal's structure and ground state.", "In a wide-gap oxide of Ti, V, Nb, Ta, Mo or W, the gap in r²SCAN is typically 0 to 15% below the measured edge of absorption, by our tests."], "structure": {"origin_choice": 2, "cell": {"a": 6.603, "c": 4.432}, "sites": [["Li", "4d", 0, 0, 0], ["Ti", "2c", 0.25, 0.25, 0.3914], ["Ge", "2b", 0.75, 0.25, 0.5], ["O", "2c", 0.25, 0.25, 0.7756], ["O", "8i", 0.25, 0.5367, 0.2662]], "relaxed_in": "r²SCAN", "starting_structure": "a calculated one from the Materials Project"}, "values": {"filled_shells": {"Ti 3d": {"electrons_per_atom": 2.0, "centre_eV": -2.63, "lower_mark_eV": -4.6, "upper_mark_eV": -1.1}, "Ge 4s": {"electrons_per_atom": 0.5, "centre_eV": -6.8, "lower_mark_eV": -7.1, "upper_mark_eV": -6.2}, "Ge 4p": {"electrons_per_atom": 1.0, "centre_eV": -3.99, "lower_mark_eV": -4.5, "upper_mark_eV": -2.3}, "O 2p": {"electrons_per_atom": 5.0, "centre_eV": -2.09, "lower_mark_eV": -4.7, "upper_mark_eV": -0.7}}, "shares_within_0.3_eV_of_the_valence_band_top_percent": {"O 2p": 98, "the rest": 1}, "shares_within_0.3_eV_of_the_conduction_band_bottom_percent": {"Ti 3d": 85, "O 2p": 11, "Ge 4p": 2, "the rest": 3}, "shares_of_the_highest_filled_state_percent": {"O 2p": 99, "the rest": 1}, "shares_of_the_lowest_empty_state_percent": {"Ti 3d": 84, "O 2p": 7, "Ge 4p": 4, "the rest": 5}}, "ground_state": {"method": "r²SCAN", "program": "our DFT code", "energy_above_hull_meV_per_atom": 1, "magnetic_order": "none"}, "run_times": {"this_property": ["Our DFT code, r²SCAN single point with density of states (18 atoms, 96 k-points, 1,053-point k-mesh for the density of states): 13 s on 16 vCPUs (AMD EPYC)."]}}